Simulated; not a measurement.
{"formula": "Na2Li3CoO4", "space_group": "Pnnm", "property": "Bader charges", "method": {"name": "r²SCAN+U (U = 2.3 eV on Co), with Bader's analysis of the density", "program": "our DFT code", "known_error": "In our tests on over 100 crystals, our DFT code's and VASP's mean charges of an element differed by 0.01 e in the median, and by about 0.3 e at most, in perchlorates, where our DFT code's match a calculation with all the electrons."}, "notes": ["A Bader charge is not an oxidation state: in a salt it's usually smaller, and in an alloy it also counts how the atoms share the space.", "Our own script averages the atoms' charges, and gives any maximum of the density on a bond between two like atoms of a non-metal or metalloid to those atoms.", "The remaining notes are on the crystal's structure and ground state.", "In our tests on oxides, the gap in r²SCAN with a U missed measured ones by 0.5 eV on average, and was about as often too wide as too narrow.", "r²SCAN+U can choose the wrong magnetic order, or give one to a crystal that really has none."], "structure": {"cell": {"a": 7.913, "b": 8.1, "c": 6.524}, "sites": [["Na", "4e", 0, 0, 0.2423], ["Na", "4g", 0.2589, 0.2451, 0], ["Li", "4g", 0.2639, 0.9055, 0], ["Li", "8h", 0.0147, 0.3496, 0.2567], ["Co", "4g", 0.2239, 0.6143, 0], ["O", "4g", 0.0444, 0.774, 0], ["O", "4g", 0.4395, 0.7192, 0], ["O", "8h", 0.1962, 0.5141, 0.2499]], "relaxed_in": "r²SCAN+U (U = 2.3 eV on Co)", "starting_structure": "a calculated one from the Materials Project"}, "values": {"mean_charges_e": {"Na": 0.86, "Li": 0.88, "Co": 1.49, "O": -1.46}, "mean_basin_volumes_Å3": {"Na": 8.3, "Li": 2.9, "Co": 9.9, "O": 17.3}}, "ground_state": {"method": "r²SCAN+U", "program": "our DFT code", "energy_above_hull_meV_per_atom": 0, "magnetic_order": "antiferromagnetic"}, "run_times": {"this_property": ["Our DFT code, r²SCAN+U single point with Bader charges (40 atoms, 96 k-points, spin-polarised): 96 s on 16 vCPUs (AMD EPYC)."]}}